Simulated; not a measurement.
{"formula": "HgSn2Bi2", "space_group": "P4/mbm", "property": "band gap", "method": {"name": "HSE06, without phonons or spin–orbit coupling, but for the values that name the coupling", "program": "dft", "known_error": "In our tests HSE06 closed several narrow gaps, of up to 0.3 eV, and an optical one of 0.75 eV. A zero can also be false where the real crystal has a lower symmetry."}, "structure": {"cell": {"a": 8.715, "c": 3.931}, "sites": [["Hg", "2a", 0, 0, 0], ["Sn", "4g", 0.1436, 0.6436, 0], ["Bi", "4h", 0.3533, 0.8533, 0.5]], "relaxed_in": "r²SCAN+rVV10", "starting_structure": "a calculated one from the Alexandria database"}, "values": {"band_gap_eV": 0.0, "band_gap_with_spin_orbit_eV": 0.0}, "ground_state": {"method": "r²SCAN+rVV10", "program": "dft", "energy_above_hull_meV_per_atom": 153, "band_gap_eV": 0.0, "band_gap_with_spin_orbit_eV": 0.0, "magnetic_order": "none"}, "notes_on_the_results": {"notes": ["When HSE06 is made self-consistent with spin–orbit coupling, there is still no gap."]}, "run_times": {"this_property": ["HSE06 single point with band energies (10 atoms, 63 k-points, bands at 12 k-points): 26 s on 16 vCPUs (AMD EPYC).", "r²SCAN+SOC single point with band energies (10 atoms, 90 k-points, with a search for the band edges over many further k-points): 21 s on 16 vCPUs (AMD EPYC).", "HSE06+SOC single point with band energies (10 atoms, 63 k-points, bands at 4 k-points): 3.0 min on 32 vCPUs (AMD EPYC).", "r²SCAN single point, 2 runs (10 atoms): 8 s (32 k-points) and 22 s (288 k-points) on 4 vCPUs (AMD EPYC).", "r²SCAN single point with band energies (10 atoms, 160 k-points, bands at 103 k-points): 13 s on 16 vCPUs (AMD EPYC).", "Together these used 1.9 vCPU-hours."]}}